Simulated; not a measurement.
{"formula": "Y2PdAu", "space_group": "P2_1/m", "property": "surface energy and work function", "of": {"face": "(0 0 1)", "termination": "Y, with Pd at 0.98 Å beneath it as cut"}, "method": {"name": "r²SCAN on a slab", "program": "dft", "known_error": "In our r²SCAN tests, work functions were 0.2 eV too low on average and up to 0.7 (37 faces of 16 crystals), and five elements' mean surface energies within 21% of measurement; compounds' are untested."}, "notes": ["The surface stress is rough: in our test on one face of a metal, it went from 0.8 to 1.9 N/m with the mesh and the thickness.", "The cut breaks 15.4 Y–Pd (3.02 Å) and 7.7 Y–Au (3.03 Å) bonds per nm², for the two new faces together.", "The slab is bare and stoichiometric. A learned potential (PET-OMat) chose its cut and starting positions, from which r²SCAN relaxed it. A reconstruction may have been missed, and no other thickness was tried.", "The values leave out spin–orbit coupling."], "caution": "The crystal's structure or ground state is in some doubt; see the notes after the results.", "values": {"surface_energy_J_per_m2": 1.35, "work_function_eV": 2.64, "tensile_surface_stress_averaged_over_directions_N_per_m": 1.2, "outer_atoms_move_out_from_slab_middle_A": {"Y": -0.2}}, "structure": {"cell": {"a": 5.649, "b": 4.608, "c": 7.552, "beta": 109.77}, "sites": [["Y", "2e", 0.2204, 0.25, 0.4319], ["Y", "2e", 0.2284, 0.25, 0.9299], ["Pd", "2e", 0.6705, 0.25, 0.2936], ["Au", "2e", 0.6705, 0.25, 0.7917]], "relaxed_in": "r²SCAN", "starting_structure": "a calculated one from the Alexandria database", "slab": {"atoms": 16, "thickness_A": 14.2, "surface_cell": {"a": 4.61, "b": 5.65, "gamma": 90.0}}}, "ground_state": {"method": "r²SCAN", "program": "dft", "energy_above_hull_meV_per_atom": 0, "magnetic_order": "none"}, "notes_on_the_results": {"notes": ["Another cut of this face gives 1.28 J/m².", "The remaining notes are on the crystal's structure and ground state.", "Learned potentials relaxed some other structures of this formula and put them higher, and DFT didn't calculate them, so one may still be lower."]}, "run_times": {"this_property": ["The learned potential PET-OMat, first guess at the structure, which DFT may not use (8 atoms): 10 s on 4 vCPUs (AMD EPYC).", "The learned potential PET-OMat, screening and relaxations of candidate slabs, 3 runs (at most 112 atoms): from 25 s (1 face) to 2.6 min (15 faces) on 16 vCPUs, summing to 3.8 min.", "r²SCAN relaxation in a fixed cell, 5 runs (cell with vacuum): from 10 s (16 atoms, 56 k-points, 5 steps) to 2.7 min (24 atoms, 40 k-points, 4 steps) on 16 vCPUs, summing to 5.2 min.", "r²SCAN single point, 8 runs: from 20 s (24 atoms, 84 k-points, cell with vacuum) to 66 s (24 atoms, 96 k-points, cell with vacuum) on 16 vCPUs, summing to 4.3 min.", "Together these used 3.6 vCPU-hours.", "These runs were for 5 cuts of its faces together."]}}